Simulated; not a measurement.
{"formula": "Ta9VO25", "space_group": "I-4", "property": "point defect", "of": {"defect": "V on Ta's site", "site": ["Ta", "8g", 0.1184, 0.6764, 0.997]}, "method": {"name": "r²SCAN supercell at one k-point, searched from several starting structures in PBEsol, relaxed in VASP, given its energies by single points in our DFT code, corrected for its size, and set against HSE06's band edges", "program": "VASP 6.6.1 for the supercells' structures, with our DFT code for their energies, our DFT code for the band edges and the permittivity, and pydefect 0.10.1 for the correction", "known_error": "This sort of defect wasn't checked systematically, but donors' levels deeper than 0.1 eV were 0.4 eV from measured ones on average, and anion vacancies' 0.6 eV; formation energies were 0.5 eV off for Schottky and Frenkel pairs, nearly all in halides, and a like calculation of neutral oxygen vacancies was 0.8 eV off. All those tests but the oxygen vacancies' had VASP's energies for the supercells, and not our DFT code's. The cells weren't relaxed again in our DFT code, which would usually change the energies only slightly. A capture's relaxation and emission peak are more sensitive to that."}, "notes": ["Where V has a partly filled d or f shell, its levels are less sure, since r²SCAN misplaces such a shell.", "The remaining notes are on the crystal's structure and ground state.", "In our tests on thirteen oxides of pentavalent V, the gap in r²SCAN was from 13% narrower than the measured one to 30% wider, and more often wider."], "caution": "Some of these results are doubtful; see the notes after them.", "structure": {"cell": {"a": 15.734, "c": 3.828}, "sites": [["Ta", "2a", 0, 0, 0], ["Ta", "8g", 0.1033, 0.2201, 0.9984], ["Ta", "8g", 0.1184, 0.6764, 0.997], ["V", "2c", 0, 0.5, 0.25], ["O", "2b", 0, 0, 0.5], ["O", "8g", 0.0114, 0.7211, 0.9954], ["O", "8g", 0.052, 0.1157, 0], ["O", "8g", 0.0563, 0.4275, 0.4885], ["O", "8g", 0.1128, 0.2524, 0.4975], ["O", "8g", 0.1475, 0.6585, 0.5024], ["O", "8g", 0.1767, 0.7833, 0.0066]], "relaxed_in": "r²SCAN", "starting_structure": "a calculated one from the Materials Project"}, "values": {"host_band_gap_eV": 4.05, "stable_charges": null, "transition_levels": [{"charges": "+3/+2", "above_valence_band_eV": null, "below_conduction_band_eV": null}, {"charges": "+2/0", "above_valence_band_eV": null, "below_conduction_band_eV": null}, {"charges": "0/-1", "above_valence_band_eV": 2.66, "below_conduction_band_eV": 1.39}, {"charges": "-1/-2", "above_valence_band_eV": 3.33, "below_conduction_band_eV": 0.72}], "formation_energy_with_fermi_level_at_valence_band_top_eV": {"+3": null, "+2": null, "0": 0.81, "-1": 3.47, "-2": 6.8}, "formation_energy_with_fermi_level_in_mid_gap_eV": 0.81, "growth_for_these_energies": {"favours_the_defect": "most", "chemical_potentials_from_elements_at_0_K_eV": {"V": -6.22, "Ta": -8.12}, "in_equilibrium_with": ["solid TaVO₅ from the Materials Project"]}, "opposite_growth": {"chemical_potentials_from_elements_at_0_K_eV": {"V": -2.95, "Ta": -4.32}, "in_equilibrium_with": ["solid Ta₂O₅ (structure by analogy)"], "adds_to_formation_energy_eV": 0.53}, "unpaired_electrons": {"+3": null, "+2": 0, "0": 0, "-1": 1, "-2": 2}, "capture_of_a_carrier": {"charge_before": -1, "captures": "hole", "zero_phonon_line_eV": 2.66, "relaxation_energy_eV": 0.86, "mean_phonon_energy_meV": 90, "huang_rhys_factor": 9.5, "classical_barrier_to_nonradiative_capture_eV": 0.95, "emission_peak_if_radiative_eV": 1.8, "emission_width_at_300_K_eV": 0.67}}, "ground_state": {"method": "r²SCAN", "program": "our DFT code", "energy_above_hull_meV_per_atom": 0, "magnetic_order": "none"}, "notes_on_the_results": {"notes": ["Charges from +4 to −2 were calculated, in a supercell of 105 atoms whose images lie 11.5 Å apart. There, at one mean-value k-point, away from Γ, VASP relaxed 32 defect structures with PBEsol, and then, with r²SCAN, the best at each charge that the defect held. A relaxation stops, often at its first step in the second functional, once it is predicted to gain under 4 meV more in the first or 8 meV in the second, and that gain is counted. One that runs out of steps may have up to 50 meV left. The size correction (after Kumagai and Oba) uses a static permittivity of 35 to 55 by axis. Of three sites it is on the one that is lowest at a charge of 0, by 0.04 and 0.27 eV in PBEsol. Its other charges were started only there, and on another site its levels may differ.", "Aligned by the mean electrostatic potential, HSE06's valence-band top lies 0.70 eV below r²SCAN's, and its conduction-band bottom 0.35 eV above r²SCAN's, whose gap is 3.00 eV with the supercell's settings. These values leave out spin–orbit coupling, which hardly changes the ground state's gap. Unless it is said below, a deep level stays put while those edges move, so its depth changes by that edge's shift.", "The formation energies and levels are from single points in our DFT code with r²SCAN, at the same k-point, on the structures that VASP relaxed: the perfect cell's and the defect's at charges of +4, +3, +2, +1, 0, −1 and −2, and also as the trapped hole distorts it. The elements' energies are our DFT code's too, as the chemical potentials are. The structures, the spins, the orbitals that decide which states count and the relaxation that follows a capture are VASP's. So are r²SCAN's own gap and band edges above, and the energy by which the perfect crystal traps a carrier, which therefore compares only roughly with the energies here.", "At a charge of 0, it has 5 O at 1.67 to 2.01 Å, where Ta had 5 O at 1.83 to 2.02 Å. At a charge of −1, with one unpaired electron and 80% of the atoms' spin on one V, it has 5 O at 1.68 to 2.01 Å, where Ta had 5 O at 1.83 to 2.02 Å. At a charge of −2, with two unpaired electrons and 77% of the atoms' spin on one V, it has 5 O at 1.84 to 2.01 Å, where Ta had 5 O at 1.83 to 2.02 Å. At a charge of +3, with one unpaired electron and 89% of the atoms' spin on two O, it has 6 O at 1.69 to 2.11 Å, where Ta had 5 O at 1.83 to 2.02 Å, and lies 0.6 Å off the site, and one O atom has moved 1.4 Å off its site.", "At a charge of −1 the defect can capture a hole from the valence-band top, which frees 2.66 eV. The atoms then move, by 1.9 amu^½ Å in mass-weighted distance, and give 0.86 eV to phonons, so the emission peaks at 1.80 eV. Of that relaxation, 0.30 eV is the correction for the cell's size, mostly for the ions' polarisation beyond it. The motion and its forces are only those within the cell. By the forces that set off that motion, the phonons' mean energy is 90 meV, and so the Huang–Rhys factor is 9.5. That makes the band 0.65 eV wide at half its height in the cold, and 0.67 eV at 300 K. The two states' parabolas cross 0.95 eV up, which is the classical barrier to capture without light. Any error in HSE06's gap passes into these energies. Stiff modes rule the phonons' mean energy, so the Huang–Rhys factor is a lower bound. This isn't the light of a transition within V's own d or f shells, which wasn't calculated. The hole is taken from its band's edge, though by this method it first traps itself in this crystal, by 0.59 eV, which would lower the zero-phonon line by as much. In our tests in GaN, this method's emission peaks were 0.15 to 0.9 eV too low.", "The closed shell at a charge of +2 came out unstable beside a stable open one, from whose structure it wasn't started. So a lower form or spin of it may have been missed, and its energy and levels aren't settled.", "These numbers aren't settled, and are only for information. With the Fermi level at the valence-band top, the formation energy came out at −1.05 eV at a charge of +2.", "With the Fermi level at the valence-band top, the formation energy is 0.14 eV at a charge of +1. By these runs that charge is never stable.", "O₂ is taken as no richer than at 1000 K and 1 bar, and all else is at 0 K. With the Fermi level near enough to the valence-band top, or less than 0.65 eV below the conduction-band bottom, its energy is below zero, so it would form until it had pushed the Fermi level back.", "By this method, the last electron at a charge of −2 is bound hardly more deeply, if at all, than one that traps itself in the perfect crystal, which gains 0.65 eV with its self-interaction avoided. So it may belong or pass to the host, and that charge may not be stable. Its structure at a charge of +2 isn't described here, and may differ by bonds that are broken or made. An electron that might trap itself beside it wasn't sought. Only the nearest neighbours are listed, so longer bonds may be left out. In such a compound of Ta and V, HSE06's gap may be too wide as well as too narrow, and the levels' depths err with it. The edges' error also passes into the formation energies of charged states, and of those with a shallow or localised carrier.", "With two or more holes, this defect may have a lower structure than the search found, since the atoms around it can then bond or move in more ways than were tried. So the values that this is likeliest to change aren't given, and the others are for the structures that were found."]}, "run_times": {"this_property": ["Our DFT code, r²SCAN single point, 10 runs: from 26 s (35 atoms, 24 k-points) to 4.6 min (105 atoms, 1 k-point, spin-polarised, charged cell) on 4 vCPUs, summing to 24 min.", "Our DFT code, HSE06 single point with band energies (35 atoms, 24 k-points, bands at 3 k-points): 5.2 min on 16 vCPUs (AMD EPYC).", "Our DFT code, r²SCAN single point with band energies (35 atoms, 40 k-points, bands at 4 k-points): 15 s on 16 vCPUs (AMD EPYC).", "Our DFT code, r²SCAN single point with band energies (35 atoms, 40 k-points, bands at 13 k-points): 52 s on 4 vCPUs (Intel Xeon).", "Our DFT code, r²SCAN DFPT Γ-point phonons, permittivity and Born charges with their ground state (35 atoms, 24 k-points, further k-points of its own for the field's response): 2.6 min on 16 vCPUs (AMD EPYC).", "Our DFT code, r²SCAN DFPT Γ-point phonons with their ground state (35 atoms, 80 k-points): 4.8 min on 16 vCPUs (AMD EPYC).", "pydefect, finite-size charge corrections, 43 runs: 2 to 5 s each on 4 vCPUs, summing to 1.9 min.", "Its runs, timed or not, include those on the perfect crystal, and any on an element, but not those behind its hull of competing phases."]}}